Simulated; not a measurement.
{"formula": "YRhGa4Al", "space_group": "P4/mmm", "property": "electric field gradients and quadrupole couplings", "method": {"name": "r²SCAN", "program": "dft", "known_error": "In our tests on 74 crystals, 83 quadrupole couplings of various elements lay typically 10% from the measured ones, and within 25% four times in five, though small ones can be far off."}, "notes": ["The gradients are for atoms at rest. Vzz is the tensor's principal value of largest size. A coupling is the size of eQVzz/h, for the isotope's tabulated quadrupole moment Q (Stone, IAEA, INDC(NDS)-0833, 2021)."], "caution": "Some of these results are doubtful; see the notes after them.", "structure": {"cell": {"a": 4.307, "c": 6.775}, "sites": [["Y", "1a", 0, 0, 0], ["Rh", "1b", 0, 0, 0.5], ["Ga", "4i", 0, 0.5, 0.3033], ["Al", "1c", 0.5, 0.5, 0]], "relaxed_in": "r²SCAN", "starting_structure": "a calculated one from the Open Quantum Materials Database"}, "values": {"sites": {"Y": {"Vzz_1e21_V_per_m2": -2.25, "asymmetry": 0.0}, "Rh": {"Vzz_1e21_V_per_m2": null}, "Ga": {"Vzz_1e21_V_per_m2": 12.6, "asymmetry": 0.36, "isotope": "69Ga", "quadrupole_coupling_size_MHz": 52.0, "highest_NQR_line_MHz": 26.5}, "Al": {"Vzz_1e21_V_per_m2": 1.21, "asymmetry": 0.0, "Vzz_axis": "along c", "isotope": "27Al", "quadrupole_coupling_size_MHz": 4.28, "highest_NQR_line_MHz": 1.28}}}, "ground_state": {"method": "r²SCAN", "program": "dft", "energy_above_hull_meV_per_atom": 76, "magnetic_order": "none"}, "notes_on_the_results": {"notes": ["In 10²¹ V/m², Vzz comes out as −0.75 (asymmetry 0.00) at Rh. That isn't given as a value, since it changes much with the k-points.", "By Löwdin's projections, Al's p orbital along the axis of Vzz holds 0.64 electrons, and the two across it 0.70 each on average. These counts move charge from anions to cations, so they compare only between sites with like neighbours, and to about 0.03 electron. In our tests an imbalance of under 0.2 electron followed the gradient poorly.", "At Y and Ga, a coarser mesh of k-points may change the gradient by up to a quarter, or by 0.04 × 10²¹ V/m² where it is small."]}, "run_times": {"this_property": ["r²SCAN single point with electric field gradients (7 atoms, 3,072 k-points): 10 s on 16 vCPUs (AMD EPYC).", "r²SCAN single point with electric field gradients (7 atoms, 1,452 k-points): 13 s on 4 vCPUs (AMD EPYC).", "r²SCAN single point (7 atoms, 640 k-points): 18 s on 4 vCPUs (AMD EPYC).", "Together these used 4.7 vCPU-minutes."]}}